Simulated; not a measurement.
{"formula": "FrPtAtO6", "space_group": "P312", "property": "relaxed structure and formation energy", "method": {"name": "r²SCAN", "program": "our DFT code", "known_error": "On oxides and halides in our tests, it missed measured formation enthalpies by 0.07 eV per atom and volumes by 1% on average."}, "notes": ["A learned potential took the relaxation's first steps, and DFT finished it. No distortion of lower symmetry was looked for, except any that an order of spins or orbitals brings, so the crystal may be unstable against one.", "The values with spin–orbit coupling rest on a further run, with no atom moved. All the others leave it out. In our tests on six compounds, our DFT code and VASP differed by 0.01 eV per atom on average in the coupling's effect on the formation energy.", "The hull is built from a list of measured and predicted phases of these elements, in the same method. Most of those were relaxed by a learned potential and then loosely by DFT, which in a few left the potential's cell as it was.", "Our list of phases has no other structure of this formula, so none was compared.", "Nearly all the compounds of At and Fr from which the hull is built are copies of like elements' compounds, so a missing competing phase is likelier than usual.", "Spin–orbit coupling, left out unless a result names it, is strong in At. In our r²SCAN tests it raised four astatides' formation energies by 0.2 eV per At atom, lowered KAtF₄'s by as much, and narrowed the astatides' gaps by up to 0.9 eV.", "Astatine and francium have no stable isotopes, so this crystal is radioactive.", "In our tests on compounds of Rh, Ir, Pd, Pt or Au with oxygen or a halogen, the gap in r²SCAN was typically 30 to 50% narrower than HSE06's, which may itself be too wide.", "With spin–orbit coupling a gap in r²SCAN is usually too narrow, so it needn't be nearer the real one than the gap without."], "structure": {"cell": {"a": 5.348, "c": 7.007}, "sites": [["Fr", "1a", 0, 0, 0], ["Pt", "1d", "1/3", "2/3", 0.5], ["At", "1f", "2/3", "1/3", 0.5], ["O", "6l", 0.0096, 0.3728, 0.6573]], "relaxed_in": "r²SCAN", "before_relaxation": {"source": "a guess, made by putting other elements into another crystal's structure, with its cell estimated from like compounds, by learned potentials and a fit to DFT's volumes", "space_group": "P312", "cell": {"a": 5.472, "c": 6.9}, "sites": [["Fr", "1a", 0, 0, 0], ["Pt", "1d", "1/3", "2/3", 0.5], ["At", "1f", "2/3", "1/3", 0.5], ["O", "6l", 0.0153, 0.3809, 0.6617]]}}, "values": {"formation_energy_eV_per_atom": -0.658, "energy_above_hull_meV_per_atom": 64, "band_gap_eV": 1.12, "gap_is_direct": false, "least_direct_gap_eV": 1.28, "density_g_per_cm3": 6.93, "volume_Å3_per_atom": 19.29, "magnetic_order": "none", "formation_energy_with_spin_orbit_eV_per_atom": -0.599, "band_gap_with_spin_orbit_eV": 1.0, "least_direct_gap_with_spin_orbit_eV": 1.09, "dimensions_of_bonding": 3, "is_polar": false, "nearest_neighbours_Å": {"Pt–O": 1.99, "At–O": 2.06, "Fr–O": 3.11}, "neighbours": {"Fr": "6 O at 3.11 Å [6 more O at 4.15 Å]", "Pt": "6 O at 1.99 Å [PtO₆ octahedron, angles 82 to 94°]", "At": "6 O at 2.06 Å", "O": "1 Pt at 1.99 Å, 1 At at 2.06 Å (Pt–O–At 99°) and 1 Fr at 3.11 Å"}, "lowest_mixture_of_other_formulas": [{"formula": "FrAtO3", "space_group": "R3m", "share_of_atoms": 0.556, "formation_energy_eV_per_atom": -0.919, "structure_is_by_analogy": true}, {"formula": "PtO2", "space_group": "Pnnm", "share_of_atoms": 0.333, "formation_energy_eV_per_atom": -0.625, "structure_is_from": "the Materials Project"}, {"formula": "O2", "space_group": "C2/m", "share_of_atoms": 0.111, "formation_energy_eV_per_atom": -0.028, "structure_is_from": "the Materials Project"}], "energy_above_that_mixture_meV_per_atom": 64}, "notes_on_the_results": {"notes": ["Through its 6 O, Pt shares edges with 3 At. Through its 6 O, At shares edges with 3 Pt. That count leaves out Fr.", "The formation energy is relative to bcc Fr (a calculated form, as the solid has never been made), fcc Pt, solid At₂ (a calculated form, as the solid has never been made) and O₂ molecules.", "The relaxed crystal is itself among the listed phases, one built by analogy with a form of CsPtIO₆.", "No moments survive from a start with parallel spins.", "The band gap is indirect, from M to Γ. The least direct gap lies at M.", "Spin–orbit coupling changes the gap by at most a third, and on average narrows the direct gaps by under a third of the least one, so the bands are taken not to be inverted by it."]}, "run_times": {"relaxation_and_ground_state": ["The learned potential PET-MAD, first guess at the structure, which DFT may not use (9 atoms): 17 s on 4 vCPUs (Intel Xeon).", "Our DFT code, r²SCAN single point, 3 runs (9 atoms): from 5 s (48 k-points) to 32 s (81 k-points, spin-polarised) on 4 vCPUs (Intel Xeon), summing to 53 s.", "Our DFT code, r²SCAN relaxation (9 atoms, 150 k-points, 11 steps): 2.1 min on 4 vCPUs (Intel Xeon).", "Our DFT code, r²SCAN single point with band energies, 2 runs (9 atoms, 81 k-points): 10 s (bands at 9 k-points) and 18 s (bands at 51 k-points) on 4 vCPUs (Intel Xeon).", "Our DFT code, r²SCAN+SOC single point with band energies (9 atoms, 48 k-points, bands at 10 k-points): 47 s on 4 vCPUs (Intel Xeon).", "Our DFT code, r²SCAN+SOC single point with band energies (9 atoms, 48 k-points, with a search for the band edges over many further k-points): 73 s on 16 vCPUs (Intel Xeon).", "Together these used 38 vCPU-minutes."]}}